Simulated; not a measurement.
{"material": "P6₃/mmc Hf(10-11) on Ccce AuSn₄(001)", "family": "joints between two conductors", "design": {"substrate": "AuSn4", "film": "Hf", "fit": 1}, "method": "One abrupt interface between two stoichiometric slabs in vacuum, at 0 K, with the film strained to the substrate. Indices are on the axes of each space group's standard setting. Each crystal was relaxed beforehand in r²SCAN+rVV10 in VASP. The learned potential PET-MAD ranked its faces and endings, and with D3 chose the arrangement, and but for magnetic metals and some other magnets set the film's thinning and inner displacements and each slab's far face, which DFT holds as they are. r²SCAN+rVV10 in our DFT code (PAW, 480 eV, dipole correction) relaxed up to 6 Å on each side of the interface, and the same atoms of each slab alone, for up to three pairs of endings. The values are those of the pair with the highest work of separation less the cost of its two cuts, which is the potential's less what the bare slabs gain in DFT.", "check_against_measurements": {"summary": "The works were compared with published values for 30 pairs. The 6 pairs of solid elements, whose values rest on estimated surface energies, were 0.27 J/m² off (root mean square), but the 24 of a metal on a carbide, nitride or boride, mostly measured as liquid drops and then raised by 28% (the median by which the solid metals' calculated surface energies exceed their liquids' measured surface tensions), were 1.3 J/m² too high on average, and their differences hardly beat predicting none (1.15 against 1.26 J/m²). The work functions of 41 faces, nearly all of elements, were 0.31 eV off, and 0.11 eV too low on average. Works between other compounds, and the distance, are unchecked. About a fifth of the library was added after this comparison: most of its magnets, ordered alloys and semimetals, every crystal of over 24 atoms, and those with Pr, Nd or a noble gas.", "properties": {"work of separation": {"bar": "missed, with an error in a change of 1.18 J/m², against a bar of 0.45 and 1.44 for predicting no change", "least_change_taken_as_resolved": "1.45 J/m²"}, "contact potential": {"bar": "missed, with an error in a change of 0.41 eV, against a bar of 0.30 and 0.82 for predicting no change", "least_change_taken_as_resolved": "0.45 eV"}}}, "warnings": ["Nothing tests how far the two crystals would react in time, or whether this interface could be grown. Other faces, endings or oxygen contents can give very different values."], "caution": "Some of these results are doubtful; see the notes after them.", "substrate": {"formula": "AuSn4", "space_group": "Ccce", "lattice_lengths_A": [6.533, 11.803, 6.516], "face": "(001)", "cells_in_the_ending": 1, "outer_planes_before_relaxing": "Sn₂, Au at 1.1 Å, Sn₂ at 2.2 Å", "on_the_relaxed_bare_face": "each element's outermost atom lies at a depth of 0.0 Å for Sn and 1.3 Å for Au", "bare_work_function_eV": 4.27}, "film": {"formula": "Hf", "space_group": "P6_3/mmc", "lattice_lengths_A": [3.183, 3.183, 5.022], "face": "(10-11)", "cells_in_the_ending": 1, "outer_planes_before_relaxing": "Hf, Hf at 0.4 Å, Hf at 2.4 Å, Hf at 2.8 Å", "note": "The lattice lengths are the unstrained crystal's, and the bare levels the strained film's.", "bare_work_function_eV": 3.87}, "fit": "4 cells of Hf(10-11) on 2 of AuSn₄(001), with [1-210] along [100], in 77.1 Å² and 80 atoms; the film is strained by +3.0% and +2.6% in the plane and −1.9% along its normal", "values": {"work_of_separation_J_per_m2": 2.97, "shortest_distance_across_A": 2.82, "contact_potential_eV": -0.4}, "standard_errors": {}, "definitions": {"work_of_separation_J_per_m2": "The energy to part the interface into two relaxed slabs, with the film still strained.", "shortest_distance_across_A": "The shortest distance between an atom of the substrate and one of the film.", "contact_potential_eV": "The film's work function less the substrate's, on the bare faces that join."}, "search": ["the learned potential PET-MAD, with D3's dispersion, relaxed 32 placings, and has a work of separation of 2.97 J/m² for this one", "AuSn₄ ends, before relaxing and in one cell of its face, in Sn₂, Au at 1.1 Å, Sn₂ at 2.2 Å", "Hf ends, before relaxing and in one cell of its face, in Hf, Hf at 0.4 Å, Hf at 2.4 Å, Hf at 2.8 Å"], "other_endings": [], "bonding": "shortest distance across 2.82 Å (Hf–Au, the film's atom first); contacts within 1.17 times their covalent radii and 0.7 Å of both atoms' shortest: Hf–Au 10.4 per nm² at 2.82–2.97 Å, Hf–Sn 25.9 per nm² at 3.00–3.35 Å", "structure": {"cell_A": [[6.533, 0.0, 0.0], [0.0, 11.803, 0.0], [0.0, 0.0, 38.4]], "symbols": "Sn Sn Au Sn Sn Sn Sn Au Sn Sn Sn Sn Au Sn Sn Sn Sn Au Sn Sn Sn Sn Au Sn Sn Sn Sn Au Sn Sn Sn Sn Au Sn Sn Sn Sn Au Sn Sn Hf Hf Hf Hf Hf Hf Hf Hf Hf Hf Hf Hf Hf Hf Hf Hf Hf Hf Hf Hf Hf Hf Hf Hf Hf Hf Hf Hf Hf Hf Hf Hf Hf Hf Hf Hf Hf Hf Hf Hf", "substrate_atoms": 40, "positions_from_the_learned_potential_A": [[5.28, 1.39, 7.53], [4.53, 4.51, 7.54], [3.27, 0.01, 8.75], [1.02, 1.56, 9.45], [2.25, 4.35, 9.45], [4.44, 1.58, 10.71], [5.36, 4.33, 10.71], [6.53, 0.0, 11.73], [2.2, 1.55, 12.8], [1.07, 4.36, 12.8], [5.46, 1.55, 13.89], [4.33, 4.36, 13.89], [3.32, 11.74, 14.76], [1.94, 0.51, 16.92], [2.04, 4.13, 16.07], [6.17, 2.31, 16.76], [3.41, 4.37, 18.73], [0.03, 1.35, 19.6], [3.46, 1.28, 19.22], [0.19, 4.49, 18.81], [2.02, 7.29, 7.53], [1.27, 10.41, 7.54], [0.0, 5.91, 8.75], [4.29, 7.46, 9.45], [5.52, 10.26, 9.45], [1.18, 7.48, 10.71], [2.09, 10.23, 10.71], [3.27, 5.9, 11.73], [5.46, 7.45, 12.8], [4.33, 10.26, 12.8], [2.2, 7.45, 13.89], [1.07, 10.26, 13.89], [6.5, 5.87, 14.91], [4.65, 7.43, 16.24], [5.32, 10.26, 15.95], [1.66, 7.18, 16.84], [1.66, 10.01, 18.67], [1.69, 7.18, 19.67], [4.98, 7.15, 19.19], [5.12, 10.39, 18.84], [0.07, 0.54, 30.87], [0.06, 3.81, 30.46], [4.97, 1.84, 28.67], [4.96, 5.07, 28.17], [0.07, 3.22, 26.23], [4.97, 0.52, 25.81], [4.96, 4.58, 23.87], [0.09, 1.89, 23.44], [4.96, 11.79, 21.56], [4.99, 3.22, 21.08], [1.7, 6.44, 30.87], [1.69, 9.71, 30.46], [0.07, 7.74, 28.67], [0.06, 10.97, 28.17], [1.7, 9.12, 26.23], [0.07, 6.42, 25.81], [0.07, 10.48, 23.86], [1.71, 7.78, 23.42], [0.05, 5.85, 21.57], [0.06, 9.12, 21.09], [3.33, 0.54, 30.87], [3.33, 3.81, 30.46], [1.7, 1.84, 28.67], [1.7, 5.07, 28.17], [3.33, 3.22, 26.23], [1.7, 0.52, 25.81], [1.7, 4.58, 23.86], [3.34, 1.88, 23.44], [1.7, 11.75, 21.5], [1.75, 3.19, 21.08], [4.97, 6.44, 30.87], [4.96, 9.71, 30.46], [3.33, 7.74, 28.67], [3.33, 10.97, 28.17], [4.97, 9.12, 26.23], [3.33, 6.42, 25.81], [3.32, 10.47, 23.84], [4.98, 7.78, 23.44], [3.36, 5.86, 21.53], [3.39, 9.13, 21.01]], "relaxed_positions_A": [[5.28, 1.39, 7.53], [4.53, 4.51, 7.54], [3.27, 0.01, 8.75], [1.02, 1.56, 9.45], [2.25, 4.35, 9.45], [4.44, 1.58, 10.71], [5.36, 4.33, 10.71], [6.53, 0.0, 11.73], [2.2, 1.55, 12.8], [1.07, 4.36, 12.8], [5.46, 1.55, 13.89], [4.33, 4.36, 13.89], [3.31, 11.77, 14.76], [1.93, 0.55, 16.94], [2.1, 4.17, 16.01], [6.21, 2.39, 16.71], [3.33, 4.34, 18.77], [0.07, 1.31, 19.59], [3.54, 1.31, 19.18], [0.13, 4.45, 18.83], [2.02, 7.29, 7.53], [1.27, 10.41, 7.54], [0.0, 5.91, 8.75], [4.29, 7.46, 9.45], [5.52, 10.26, 9.45], [1.18, 7.48, 10.71], [2.09, 10.23, 10.71], [3.27, 5.9, 11.73], [5.46, 7.45, 12.8], [4.33, 10.26, 12.8], [2.2, 7.45, 13.89], [1.07, 10.26, 13.89], [6.49, 5.85, 14.89], [4.64, 7.43, 16.19], [5.33, 10.25, 15.9], [1.66, 7.17, 16.81], [1.68, 10.02, 18.69], [1.66, 7.16, 19.66], [4.94, 7.14, 19.15], [5.09, 10.36, 18.81], [0.08, 0.55, 30.88], [0.07, 3.82, 30.47], [4.98, 1.84, 28.69], [4.98, 5.08, 28.19], [0.08, 3.23, 26.25], [4.98, 0.52, 25.82], [4.97, 4.59, 23.9], [0.1, 1.9, 23.47], [4.99, 11.81, 21.57], [4.94, 3.22, 21.13], [1.71, 6.45, 30.88], [1.71, 9.72, 30.47], [0.08, 7.75, 28.69], [0.08, 10.98, 28.19], [1.71, 9.13, 26.25], [0.08, 6.43, 25.82], [0.09, 10.51, 23.88], [1.72, 7.8, 23.46], [0.05, 5.88, 21.6], [0.07, 9.13, 21.1], [3.35, 0.55, 30.88], [3.34, 3.82, 30.47], [1.71, 1.84, 28.69], [1.71, 5.08, 28.19], [3.35, 3.23, 26.25], [1.71, 0.52, 25.82], [1.72, 4.59, 23.88], [3.34, 1.89, 23.47], [1.72, 11.79, 21.53], [1.71, 3.19, 21.13], [4.98, 6.45, 30.88], [4.97, 9.72, 30.47], [3.35, 7.75, 28.69], [3.34, 10.98, 28.19], [4.98, 9.13, 26.25], [3.35, 6.43, 25.82], [3.34, 10.49, 23.87], [4.97, 7.8, 23.47], [3.35, 5.88, 21.55], [3.39, 9.12, 21.07]], "largest_force_eV_per_A": 0.02}, "notes_on_the_results": {"warnings": ["The joined cell has rearranged, moving an atom of Sn in AuSn₄ by 2.7 Å, and another search could end elsewhere.", "In the joined cell, through much of the slab of AuSn₄, some distances between neighbours have changed by about 0.4 Å beyond any strain, so it may no longer have the structure that is named."]}, "run_times": ["structure search with the learned potential PET-MAD and D3 (80 atoms): 203 s on 16 vCPUs (AMD EPYC).", "r²SCAN+rVV10 relaxation of a slab in our DFT code, 3 runs (40 to 80 atoms): 96 to 697 s each on 16 vCPUs (AMD EPYC, Intel Xeon).", "r²SCAN+rVV10 single point of a slab in our DFT code, 3 runs (40 to 80 atoms): 155 to 1,040 s each on 16 vCPUs (Intel Xeon)."]}